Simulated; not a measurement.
{"formula": "Na3OI", "space_group": "Pm-3m", "property": "Bader charges", "method": {"name": "r²SCAN, with Bader's analysis of the density", "program": "our DFT code", "known_error": "In our tests on over 100 crystals, our DFT code's and VASP's mean charges of an element differed by 0.01 e in the median, and by about 0.3 e at most, in perchlorates, where our DFT code's match a calculation with all the electrons."}, "notes": ["A Bader charge is not an oxidation state: in a salt it's usually smaller, and in an alloy it also counts how the atoms share the space.", "Our own script averages the atoms' charges, and gives any maximum of the density on a bond between two like atoms of a non-metal or metalloid to those atoms.", "The values leave out spin–orbit coupling.", "The remaining notes are on the crystal's structure and ground state.", "The gap in r²SCAN is typically 20 to 30% too narrow, by our tests."], "caution": "The crystal's structure or ground state is in some doubt; see the notes after the results.", "structure": {"cell": {"a": 4.667}, "sites": [["Na", "3c", 0, 0.5, 0.5], ["O", "1b", 0.5, 0.5, 0.5], ["I", "1a", 0, 0, 0]], "relaxed_in": "r²SCAN", "starting_structure": "a calculated one from the Open Quantum Materials Database"}, "values": {"mean_charges_e": {"Na": 0.84, "O": -1.62, "I": -0.91}, "mean_basin_volumes_Å3": {"Na": 9.4, "O": 22.7, "I": 50.9}}, "ground_state": {"method": "r²SCAN", "program": "our DFT code", "energy_above_hull_meV_per_atom": 0, "magnetic_order": "none"}, "notes_on_the_results": {"notes": ["The remaining notes are on the crystal's structure and ground state.", "Learned potentials relaxed some other structures of this formula and put them higher, and DFT didn't calculate them, so one may still be lower."]}, "run_times": {"this_property": ["Our DFT code, r²SCAN single point with Bader charges (5 atoms, 500 k-points): 6 s on 4 vCPUs (Intel Xeon)."]}}